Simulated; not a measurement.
{"material": "amorphous SiO₂/largely crystalline HfO₂ with an oxide layer of 75% La and 25% Mg", "family": "dipole layers between amorphous silica and largely crystalline hafnia", "design": {"dopant": "La", "codopant": "Mg", "share": 25}, "added_cations_1e14_per_cm2": {"La": 5.44, "Mg": 1.81}, "method": "Learned potentials made this structure. NEP89 quenched the two films, and PET-MAD relaxed them, and then, with every mass set to 25 u, melted the middle of the stack at 5000 K, held it at 3200 K for 4.5 ps, cooled it to 1400 K in 9 ps and then to 100 K, and relaxed it. r²SCAN at 500 eV (PAW, Γ point, dipole correction) then relaxed it for up to 12 steps, towards 0.12 eV/Å. Atoms tagged 0 stayed where the potentials put them, and those tagged 2 moved as one body. The undoped stacks' and crystalline oxides' values were calculated beforehand in the DFT code, with the same PAW files. A threshold shift is the vacuum step of a blank, which is the same stack with a layer of HfO₂, less this stack's.", "check_against_measurements": "This method missed its check: for six elements, differences between mean shifts were 0.32 V off, where 0.25 was allowed and predicting no change gives 0.44. That supports a large change's direction, and not its size. The other quantities are unchecked.", "limits": "There is no silicon channel, gate metal or fixed charge, and the layer was put at the interface by hand. The potentials have no explicit long-range electrostatics. PET-MAD's energies favour large dipoles more than r²SCAN's do, so it probably exaggerates differences between layers. The slab's free faces can set its gap. The melt's height is fixed by an assumed volume for each oxide, which the added thickness mostly repeats.", "note": "This is one small glass. Its step scatters from glass to glass by 0.6 to 1.2 V, depending on the layer, so only the mean of many is a prediction. A state's shares are as the DFT code divides it among the atoms, and another division would give other shares.", "zero_of_the_shifts": "The blank only adds HfO₂ to HfO₂, which should shift nothing, yet its vacuum step lies 0.26 ± 0.05 V from that of the stack with no layer, for an unknown cause. So the zero of these shifts is unsure by about that much, and those from the blank were mostly more negative than the measured ones.", "threshold_shift_of_all_cells_V": {"mean": -0.544, "standard_error": 0.069, "cells": 126, "mean_from_the_stack_with_no_layer": -0.279}, "r2SCAN": {"vacuum_step_hafnia_less_silica_eV": -1.35, "slab_gap_eV": 4.322, "highest_filled_state_shares": {"Si": 0.0, "O": 0.92, "Hf": 0.03, "La": 0.04, "Mg": 0.01}, "lowest_empty_state_shares": {"Si": 0.0, "O": 0.43, "Hf": 0.5, "La": 0.06, "Mg": 0.0}, "threshold_shift_V": -0.343, "largest_force_left_eV_per_angstrom": 0.118, "dopants": {"La": {"effective_coordination_number": 4.49, "oxygen_bond_angstrom": 2.367, "share_of_its_oxygens_on_Si": 0.6, "share_of_its_oxygens_on_Hf": 0.48}, "Mg": {"effective_coordination_number": 3.42, "oxygen_bond_angstrom": 1.926, "share_of_its_oxygens_on_Si": 0.86, "share_of_its_oxygens_on_Hf": 0.29}}, "Si_O_Si_bridges": 39, "oxygens_on_one_Si": 18, "O_O_bonds": 0}, "structure_from_the_learned_potentials": {"cell_angstrom": [10.5, 10.5, 29.0], "elements": "Si O O O O O Si O O O O O Si Si O Si O O O Si O O O Si O Si Si Si O O Si Si O Si Si Si O O O Si Si O Si O O Si O O O O O Si O Si O O O O Si O Si O Si O O O O O O O O O O O O O O O Hf Hf O O O O O Hf Hf Hf Hf O O O O O O O Hf O Hf Hf O Hf O Hf Hf O O O O O Hf O O O O O O Hf O O O Hf O O Hf Hf O Hf O O Hf O Hf Hf O Hf O O O O O O Hf Hf O La O La O O O O O La Mg La O O La O O La Mg", "tags": "1101111100111111100001001000011101100010000010000010101010100010111001111112221212212121112122112122222122211121121221121211111222122122111222111111111111111111111", "positions_angstrom": [[10.465, 1.767, 11.728], [1.321, 5.285, 12.941], [5.498, 1.942, 7.802], [6.136, 8.782, 12.269], [6.688, 2.422, 13.428], [3.408, 7.25, 10.397], [2.329, 6.56, 9.422], [9.136, 0.599, 17.883], [8.62, 5.064, 6.702], [3.021, 6.167, 8.008], [3.013, 3.438, 13.94], [7.761, 4.038, 11.342], [7.08, 8.253, 10.969], [7.986, 3.268, 12.772], [4.914, 1.671, 15.231], [6.417, 8.342, 13.891], [8.522, 8.858, 11.243], [2.45, 4.68, 5.799], [6.457, 4.384, 8.031], [3.416, 8.642, 6.263], [3.221, 0.674, 7.442], [8.35, 5.696, 9.219], [1.993, 8.897, 7.059], [6.089, 3.212, 6.98], [8.37, 4.337, 13.879], [8.752, 9.887, 7.324], [2.376, 6.126, 6.493], [6.188, 8.374, 7.814], [5.011, 3.895, 5.976], [3.648, 1.495, 9.871], [2.852, 8.042, 11.73], [1.51, 3.768, 13.49], [9.232, 0.253, 6.024], [8.218, 5.536, 10.821], [0.771, 6.02, 11.612], [0.744, 7.982, 7.586], [3.233, 3.182, 7.794], [9.786, 8.64, 7.496], [1.118, 7.624, 9.102], [7.53, 5.58, 7.818], [8.826, 3.444, 6.603], [0.48, 1.343, 7.642], [0.002, 1.269, 6.082], [3.533, 9.895, 5.233], [1.552, 5.422, 10.301], [3.462, 3.5, 6.195], [7.404, 2.807, 6.132], [4.726, 8.61, 7.196], [8.807, 0.345, 8.643], [3.287, 2.171, 5.288], [0.244, 7.551, 14.597], [3.953, 1.818, 8.343], [1.09, 2.79, 12.272], [2.821, 0.724, 5.836], [1.206, 7.607, 11.781], [9.991, 2.781, 5.675], [3.44, 7.524, 13.104], [9.069, 2.975, 8.145], [6.287, 2.518, 15.066], [6.768, 6.92, 7.396], [9.789, 1.638, 8.702], [0.836, 6.633, 6.655], [1.95, 0.151, 15.47], [7.237, 9.408, 7.15], [0.337, 0.183, 15.228], [10.39, 2.034, 10.127], [9.077, 2.048, 12.53], [3.229, 7.18, 5.582], [1.272, 0.677, 5.321], [9.675, 5.869, 11.49], [0.556, 3.675, 14.791], [6.349, 8.5, 9.479], [0.964, 5.328, 19.804], [8.073, 5.429, 16.287], [8.83, 1.914, 20.098], [10.042, 5.382, 23.718], [1.985, 5.388, 23.758], [7.553, 3.64, 21.95], [2.399, 1.761, 18.549], [0.837, 0.132, 23.338], [1.321, 7.294, 18.338], [10.079, 3.631, 21.761], [1.986, 8.881, 23.758], [6.245, 8.856, 19.679], [4.786, 5.394, 23.699], [10.094, 0.286, 19.644], [3.417, 8.886, 22.223], [10.328, 3.638, 19.618], [2.451, 5.379, 18.334], [3.648, 8.83, 20.069], [4.788, 1.893, 23.701], [9.311, 8.895, 19.93], [10.079, 7.134, 21.761], [4.828, 7.138, 21.741], [3.77, 3.412, 17.976], [3.643, 1.964, 20.12], [8.67, 5.389, 22.246], [7.905, 8.671, 14.404], [8.669, 1.89, 22.245], [0.837, 7.134, 23.34], [7.555, 7.141, 21.95], [6.078, 0.142, 23.333], [4.787, 8.891, 23.697], [2.648, 8.903, 18.265], [0.838, 3.633, 23.34], [2.299, 0.134, 21.94], [4.827, 3.637, 21.745], [6.446, 6.974, 17.896], [5.583, 4.002, 15.348], [6.202, 5.392, 19.876], [6.079, 3.64, 23.332], [9.058, 3.526, 18.04], [0.891, 1.91, 19.917], [7.227, 5.391, 23.762], [2.806, 5.203, 16.248], [2.301, 3.637, 21.943], [10.042, 8.89, 23.717], [7.663, 5.361, 18.24], [3.667, 5.329, 19.956], [1.988, 1.883, 23.757], [1.238, 3.587, 18.027], [6.079, 7.141, 23.33], [6.46, 3.662, 18.082], [2.481, 9.285, 16.245], [5.181, 7.131, 19.552], [3.647, 3.314, 15.825], [1.247, 10.321, 18.614], [3.418, 1.886, 22.226], [7.229, 1.893, 23.767], [7.551, 0.143, 21.951], [5.091, 3.651, 19.627], [7.226, 8.893, 23.763], [3.417, 5.389, 22.225], [5.195, 0.097, 19.626], [2.298, 7.136, 21.938], [8.669, 8.892, 22.244], [8.926, 5.363, 20.042], [9.182, 6.921, 17.973], [6.176, 1.907, 19.916], [4.826, 0.14, 21.744], [10.046, 1.883, 23.714], [10.077, 0.13, 21.758], [10.233, 6.988, 19.626], [7.535, 1.96, 18.358], [2.685, 0.208, 14.062], [4.6, 0.328, 13.096], [5.946, 6.84, 14.278], [7.693, 8.88, 17.605], [0.56, 0.293, 11.795], [7.531, 2.104, 16.01], [3.814, 7.163, 17.957], [7.114, 6.622, 11.274], [5.292, 9.267, 14.642], [3.747, 7.337, 15.227], [6.944, 5.325, 14.794], [9.921, 9.077, 13.173], [3.124, 9.601, 11.503], [2.262, 1.593, 16.352], [10.235, 5.882, 15.702], [6.475, 0.291, 17.992], [3.769, 0.184, 18.221], [9.938, 2.15, 16.058], [2.188, 0.469, 10.591]]}, "structure_after_r2SCAN": {"cell_angstrom": [10.5, 10.5, 29.0], "elements": "Si O O O O O Si O O O O O Si Si O Si O O O Si O O O Si O Si Si Si O O Si Si O Si Si Si O O O Si Si O Si O O Si O O O O O Si O Si O O O O Si O Si O Si O O O O O O O O O O O O O O O Hf Hf O O O O O Hf Hf Hf Hf O O O O O O O Hf O Hf Hf O Hf O Hf Hf O O O O O Hf O O O O O O Hf O O O Hf O O Hf Hf O Hf O O Hf O Hf Hf O Hf O O O O O O Hf Hf O La O La O O O O O La Mg La O O La O O La Mg", "tags": "1101111100111111100001001000011101100010000010000010101010100010111001111112221212212121112122112122222122211121121221121211111222122122111222111111111111111111111", "positions_angstrom": [[10.625, 1.772, 11.624], [1.268, 5.313, 12.924], [5.498, 1.942, 7.802], [6.291, 8.924, 12.174], [6.782, 2.447, 13.234], [3.481, 7.156, 10.374], [2.342, 6.547, 9.422], [9.27, 0.661, 17.572], [8.62, 5.064, 6.702], [3.021, 6.167, 8.008], [3.245, 3.595, 13.629], [7.912, 4.043, 11.269], [7.142, 8.26, 10.891], [8.151, 3.208, 12.656], [4.974, 1.783, 15.014], [6.583, 8.612, 13.806], [8.612, 8.823, 11.06], [2.45, 4.68, 5.799], [6.457, 4.384, 8.031], [3.416, 8.642, 6.263], [3.221, 0.674, 7.442], [8.384, 5.728, 9.186], [1.993, 8.897, 7.059], [6.089, 3.212, 6.98], [8.602, 4.212, 13.799], [8.752, 9.887, 7.324], [2.376, 6.126, 6.493], [6.188, 8.374, 7.814], [5.011, 3.895, 5.976], [3.7, 1.439, 9.87], [3.001, 7.94, 11.74], [1.688, 3.804, 13.344], [9.232, 0.253, 6.024], [8.271, 5.577, 10.784], [0.786, 6.079, 11.594], [0.744, 7.982, 7.586], [3.233, 3.182, 7.794], [9.786, 8.64, 7.496], [1.156, 7.65, 9.103], [7.53, 5.58, 7.818], [8.826, 3.444, 6.603], [0.48, 1.343, 7.642], [0.002, 1.269, 6.082], [3.533, 9.895, 5.233], [1.533, 5.429, 10.288], [3.462, 3.5, 6.195], [7.404, 2.807, 6.132], [4.726, 8.61, 7.196], [8.807, 0.345, 8.643], [3.287, 2.171, 5.288], [-0.022, 7.529, 14.351], [3.953, 1.818, 8.343], [1.207, 2.82, 12.163], [2.821, 0.724, 5.836], [1.323, 7.631, 11.76], [9.991, 2.781, 5.675], [3.564, 7.334, 13.078], [9.069, 2.975, 8.145], [6.341, 2.623, 14.864], [6.768, 6.92, 7.396], [9.789, 1.638, 8.702], [0.836, 6.633, 6.655], [2.105, 0.22, 15.205], [7.237, 9.408, 7.15], [0.485, 0.182, 14.964], [10.342, 2.144, 10.095], [9.236, 1.957, 12.49], [3.229, 7.18, 5.582], [1.272, 0.677, 5.321], [9.692, 5.996, 11.458], [0.9, 3.613, 14.741], [6.332, 8.51, 9.46], [1.071, 5.446, 19.556], [8.261, 5.494, 16.043], [8.965, 2.001, 19.806], [10.178, 5.473, 23.43], [2.121, 5.479, 23.469], [7.689, 3.731, 21.661], [2.539, 1.851, 18.288], [0.973, 0.224, 23.05], [1.436, 7.395, 18.073], [10.215, 3.723, 21.472], [2.122, 8.973, 23.469], [6.385, 8.934, 19.422], [4.922, 5.485, 23.411], [10.22, 0.37, 19.348], [3.553, 8.978, 21.935], [10.47, 3.724, 19.326], [2.558, 5.509, 18.122], [3.776, 8.914, 19.786], [4.924, 1.984, 23.413], [9.464, 8.993, 19.689], [10.215, 7.225, 21.473], [4.964, 7.23, 21.452], [3.961, 3.449, 17.683], [3.786, 2.051, 19.845], [8.806, 5.481, 21.957], [7.974, 9.188, 14.373], [8.805, 1.981, 21.957], [0.973, 7.226, 23.052], [7.691, 7.233, 21.662], [6.214, 0.233, 23.044], [4.923, 8.982, 23.409], [2.776, 9.016, 17.974], [0.974, 3.725, 23.052], [2.435, 0.225, 21.651], [4.963, 3.728, 21.456], [6.541, 7.075, 17.549], [5.69, 4.128, 15.098], [6.329, 5.515, 19.59], [6.215, 3.732, 23.044], [9.25, 3.578, 17.717], [1.013, 1.987, 19.629], [7.363, 5.483, 23.474], [2.91, 5.31, 16.034], [2.437, 3.728, 21.654], [10.178, 8.981, 23.429], [7.784, 5.489, 17.967], [3.798, 5.404, 19.693], [2.124, 1.974, 23.469], [1.459, 3.699, 17.832], [6.215, 7.233, 23.041], [6.628, 3.773, 17.832], [2.654, 9.339, 15.936], [5.321, 7.249, 19.275], [3.68, 3.394, 15.584], [1.377, 10.393, 18.343], [3.554, 1.978, 21.937], [7.365, 1.984, 23.479], [7.687, 0.234, 21.663], [5.232, 3.738, 19.341], [7.362, 8.984, 23.475], [3.553, 5.48, 21.937], [5.344, 0.178, 19.341], [2.434, 7.228, 21.65], [8.805, 8.984, 21.955], [9.049, 5.452, 19.743], [9.276, 7.066, 17.704], [6.315, 1.997, 19.629], [4.962, 0.231, 21.456], [10.182, 1.975, 23.425], [10.213, 0.221, 21.47], [10.339, 7.104, 19.346], [7.671, 2.051, 18.081], [2.784, 0.433, 13.782], [4.715, 0.494, 12.858], [6.356, 7.06, 14.201], [7.837, 8.987, 17.141], [0.721, 0.296, 11.57], [7.57, 2.17, 15.797], [3.929, 7.258, 17.709], [7.129, 6.63, 11.238], [5.334, 9.396, 14.483], [4.148, 7.302, 15.186], [7.16, 5.375, 14.549], [9.984, 9.156, 12.982], [3.318, 9.487, 11.476], [2.383, 1.629, 16.119], [10.438, 5.849, 15.528], [6.632, 0.356, 17.729], [3.914, 0.258, 17.945], [9.951, 2.116, 15.677], [2.33, 0.216, 10.436]]}, "run_times": ["melt and quench of 2 cells with the learned potential PET-MAD, 64 runs (163 atoms): 2,056 to 5,463 s each on 4 vCPUs (AMD EPYC, Intel Xeon).", "r²SCAN relaxation, 126 runs (163 atoms): 130 to 1,142 s each on 16 vCPUs (AMD EPYC, Intel Xeon).", "HSE06 single point, 4 runs (163 atoms): 418 to 1,018 s each on 16 vCPUs (AMD EPYC, Intel Xeon)."]}